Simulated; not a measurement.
{"formula": "Ni2PdF6", "space_group": "P4_2/mnm", "property": "band gap and magnetic moments under pressure", "method": {"name": "r²SCAN+U (U = 2.4 eV on Ni), from cells of slightly less and more volume with the shape and atoms relaxed, at 0 K", "program": "dft", "known_error": "In our tests of r²SCAN on nine mostly stiff crystals without moments, the gap's dE/d ln V was on average 1.0 eV from the measured one and its dE/dP 7 meV per GPa, though a soft crystal's error per GPa can be many times that, and those tests say nothing of a magnet's slopes."}, "notes": ["The remaining notes are on the crystal's structure and ground state.", "r²SCAN+U can choose the wrong magnetic order, or give one to a crystal that really has none."], "caution": "Some of these results are doubtful; see the notes after them.", "structure": {"cell": {"a": 4.788, "c": 9.483}, "sites": [["Ni", "4e", 0, 0, 0.3327], ["Pd", "2a", 0, 0, 0], ["F", "4f", 0.3166, 0.3166, 0], ["F", "8j", 0.296, 0.296, 0.3226]], "relaxed_in": "r²SCAN+U (U = 2.4 eV on Ni)", "starting_structure": "a calculated one from the Alexandria database"}, "values": {"gap_slope_with_pressure_meV_per_GPa": -4.3, "gap_slope_with_log_volume_eV": 0.51, "least_direct_gap_slope_with_log_volume_eV": null, "log_moment_slope_with_log_volume": 0.07, "hydrostatic_bulk_modulus_GPa": 117}, "ground_state": {"method": "r²SCAN+U", "program": "dft", "energy_above_hull_meV_per_atom": 16, "band_gap_eV": 2.16, "magnetic_order": "antiferromagnetic"}, "notes_on_the_results": {"notes": ["With 2% less and more volume (steps of 0.02 in ln V), and the shape and atoms relaxed, in the same magnetic order, the pressure changes by +2.46 and −2.23 GPa, which is a bulk modulus of 117 GPa. Each 1% of volume changes a by 0.39% and c by 0.22%.", "The r²SCAN+U gap changes by −11 meV when squeezed and by +10 meV when stretched, so dE/d ln V is 0.51 eV and dE/dP is −4.3 meV per GPa.", "The least direct gap changes by −38 meV when squeezed and by +1 meV when stretched. Those make no single slope. The squeezed side alone gives a dE/d ln V of 1.90 eV and the stretched side 0.04, and neither counts as a result.", "The integral of the spin density's size, which is 0.64 μB per atom, changes by −0.15% when squeezed and by +0.15% when stretched, so d ln m/d ln V is 0.07.", "A slope of under 1 eV in the volume is within the method's error, so even its sign is unsure.", "The remaining notes are on the crystal's structure and ground state.", "The crystal has moments on Pd, which has no U, and in our tests on such compounds the gap in r²SCAN+U was typically a third of HSE06's."]}, "run_times": {"this_property": ["r²SCAN+U relaxation in a fixed cell, 5 runs (18 atoms, 192 k-points, spin-polarised): from 17 s (1 step) to 24 s (3 steps) on 16 vCPUs (AMD EPYC), summing to 1.7 min.", "r²SCAN+U single point with band energies, 3 runs (18 atoms, 192 k-points, bands at 42 k-points, spin-polarised): 17 s each on 16 vCPUs (AMD EPYC), summing to 51 s.", "Together these used 41 vCPU-minutes."]}}